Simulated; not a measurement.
{"material": "amorphous SiO₂/largely crystalline HfO₂ with an oxide layer of 50% Be and 50% Mg", "family": "dipole layers between amorphous silica and largely crystalline hafnia", "design": {"dopant": "Mg", "codopant": "Be", "share": 50}, "added_cations_1e14_per_cm2": {"Be": 3.63, "Mg": 3.63}, "method": "Learned potentials made this structure. NEP89 quenched the two films, and PET-MAD relaxed them, and then, with every mass set to 25 u, melted the middle of the stack at 5000 K, held it at 3200 K for 4.5 ps, cooled it to 1400 K in 9 ps and then to 100 K, and relaxed it. r²SCAN at 500 eV (PAW, Γ point, dipole correction) then relaxed it for up to 12 steps, towards 0.12 eV/Å. Atoms tagged 0 stayed where the potentials put them, and those tagged 2 moved as one body. The undoped stacks' and crystalline oxides' values were calculated beforehand in the DFT code, with the same PAW files. A threshold shift is the vacuum step of a blank, which is the same stack with a layer of HfO₂, less this stack's.", "check_against_measurements": "This method missed its check: for six elements, differences between mean shifts were 0.32 V off, where 0.25 was allowed and predicting no change gives 0.44. That supports a large change's direction, and not its size. The other quantities are unchecked. No measured shift was compared for Be.", "limits": "There is no silicon channel, gate metal or fixed charge, and the layer was put at the interface by hand. The potentials have no explicit long-range electrostatics. PET-MAD's energies favour large dipoles more than r²SCAN's do, so it probably exaggerates differences between layers. The slab's free faces can set its gap. The melt's height is fixed by an assumed volume for each oxide, which the added thickness mostly repeats.", "note": "This is one small glass. Its step scatters from glass to glass by 0.6 to 1.2 V, depending on the layer, so only the mean of many is a prediction. A state's shares are as the DFT code divides it among the atoms, and another division would give other shares.", "zero_of_the_shifts": "The blank only adds HfO₂ to HfO₂, which should shift nothing, yet its vacuum step lies 0.26 ± 0.05 V from that of the stack with no layer, for an unknown cause. So the zero of these shifts is unsure by about that much, and those from the blank were mostly more negative than the measured ones. This layer's mean shift is negative from the blank and positive from the stack with no layer, so the calculation doesn't show which way it moves a threshold.", "threshold_shift_of_all_cells_V": {"mean": -0.134, "standard_error": 0.073, "cells": 125, "mean_from_the_stack_with_no_layer": 0.137}, "r2SCAN": {"vacuum_step_hafnia_less_silica_eV": -2.098, "slab_gap_eV": 3.603, "highest_filled_state_shares": {"O": 0.94, "Si": 0.03, "Hf": 0.01, "Mg": 0.0, "Be": 0.02}, "lowest_empty_state_shares": {"O": 0.43, "Si": 0.0, "Hf": 0.56, "Mg": 0.0, "Be": 0.0}, "threshold_shift_V": 1.007, "largest_force_left_eV_per_angstrom": 0.265, "dopants": {"Be": {"effective_coordination_number": 3.33, "oxygen_bond_angstrom": 1.582, "share_of_its_oxygens_on_Si": 0.5, "share_of_its_oxygens_on_Hf": 0.79}, "Mg": {"effective_coordination_number": 5.5, "oxygen_bond_angstrom": 2.117, "share_of_its_oxygens_on_Si": 0.33, "share_of_its_oxygens_on_Hf": 0.9}}, "Si_O_Si_bridges": 40, "oxygens_on_one_Si": 16, "O_O_bonds": 0}, "structure_from_the_learned_potentials": {"cell_angstrom": [10.5, 10.5, 28.0], "elements": "O O O Si O O Si Si O O O O O O Si O O Si Si O O O Si O O Si Si Si Si O O O Si Si O O O O O O O O O Si O Si O O O O O O Si Si Si O Si O Si O Si O O Si O Si Si O O O O O O O Hf Hf O O O Hf O O O Hf O Hf Hf O O O O Hf O Hf O O Hf O Hf O Hf O O Hf O Hf O O O O O O Hf O O O O Hf Hf Hf O O O O O Hf O Hf O O O Hf Hf Hf O O Hf O Hf O O O O O O O O Mg O Mg O Be O O Mg Be O Be Be Mg", "tags": "0101010001001100011110011111000000101000011100110011001110000000111100112121111221111222211111112111122221221222211122112221111212112112212211211111111111111111", "positions_angstrom": [[1.491, 1.993, 8.863], [0.868, 5.594, 11.82], [9.067, 2.102, 5.358], [5.082, 5.212, 15.372], [9.126, 8.83, 7.515], [2.309, 4.32, 10.176], [10.117, 4.784, 8.239], [3.852, 3.66, 6.526], [1.049, 8.034, 7.582], [4.653, 8.575, 10.267], [8.272, 7.332, 5.515], [5.706, 0.946, 8.084], [7.566, 2.115, 9.852], [0.559, 10.018, 9.176], [5.2, 6.271, 7.141], [8.322, 10.027, 5.32], [3.523, 3.583, 8.087], [0.862, 0.908, 9.976], [9.927, 5.022, 11.338], [7.924, 1.632, 12.418], [9.09, 8.726, 12.146], [2.605, 4.09, 5.614], [10.39, 8.672, 8.518], [1.745, 0.796, 11.408], [8.846, 6.163, 11.637], [8.499, 1.752, 14.018], [6.109, 9.027, 10.778], [8.658, 2.227, 11.064], [1.323, 4.971, 5.989], [8.034, 4.657, 5.711], [4.728, 7.453, 6.135], [4.507, 6.543, 8.588], [7.152, 0.854, 8.836], [3.943, 8.838, 6.431], [2.46, 7.067, 10.036], [4.949, 4.838, 6.437], [10.089, 4.757, 9.776], [9.481, 3.463, 7.535], [6.614, 1.457, 5.639], [8.233, 0.871, 7.617], [0.058, 4.29, 5.249], [6.924, 10.128, 9.874], [7.235, 9.486, 14.379], [3.708, 7.783, 9.232], [1.112, 4.947, 7.617], [1.286, 8.006, 5.969], [9.92, 1.382, 10.554], [3.731, 2.124, 10.29], [4.82, 10.1, 6.004], [6.773, 6.34, 7.402], [9.237, 3.606, 11.744], [7.13, 7.768, 10.711], [9.26, 3.594, 5.918], [5.319, 1.043, 6.494], [2.774, 2.988, 9.359], [5.055, 6.49, 14.305], [1.779, 8.047, 15.195], [9.29, 6.03, 7.6], [9.034, 8.709, 5.891], [0.013, 8.662, 5.241], [8.076, 6.075, 6.518], [2.578, 8.879, 5.581], [1.52, 6.485, 5.492], [8.101, 0.973, 5.994], [4.298, 4.22, 14.29], [2.311, 5.706, 11.001], [8.723, 7.653, 11.008], [3.478, 5.814, 12.08], [3.565, 8.89, 8.01], [4.25, 2.17, 6.098], [1.259, 8.637, 16.679], [5.753, 9.536, 12.294], [6.995, 5.39, 22.052], [2.621, 1.283, 18.682], [4.283, 5.627, 22.152], [4.94, 8.91, 18.399], [5.779, 8.631, 16.295], [0.4, 9.875, 18.603], [1.544, 2.615, 14.124], [4.399, 1.725, 22.192], [8.307, 0.276, 22.194], [9.29, 3.019, 14.645], [5.453, 3.624, 18.663], [7.691, 7.961, 16.803], [9.623, 0.52, 14.058], [7.064, 7.318, 21.366], [1.501, 3.583, 20.583], [5.361, 7.34, 22.585], [0.081, 3.508, 22.172], [6.258, 10.439, 18.544], [8.569, 7.356, 15.15], [0.427, 3.123, 15.791], [4.872, 0.098, 14.792], [9.155, 8.924, 14.063], [0.417, 1.881, 20.03], [3.629, 7.146, 18.306], [9.657, 9.098, 21.987], [3.666, 9.918, 17.115], [3.638, 2.834, 17.977], [9.389, 7.438, 17.813], [9.46, 5.592, 18.505], [8.123, 8.076, 22.759], [8.41, 6.2, 20.221], [9.273, 5.127, 21.746], [5.79, 1.974, 20.759], [1.775, 0.111, 17.245], [2.813, 2.134, 21.11], [4.993, 5.414, 20.337], [1.899, 6.466, 15.541], [2.429, 5.04, 21.589], [3.078, 0.016, 22.351], [8.582, 9.031, 20.277], [6.485, 3.896, 20.604], [6.575, 4.835, 15.834], [3.468, 9.492, 19.989], [0.728, 8.693, 14.15], [10.356, 6.787, 22.232], [4.272, 8.954, 21.822], [9.179, 0.596, 18.147], [5.418, 8.658, 14.279], [4.73, 3.675, 22.666], [5.591, 0.035, 22.312], [8.118, 3.314, 21.65], [3.989, 1.639, 12.872], [7.869, 4.301, 18.546], [6.752, 3.285, 17.101], [2.512, 4.319, 18.859], [9.484, 1.819, 21.529], [0.184, 4.703, 17.105], [0.305, 0.37, 22.139], [4.215, 5.226, 16.748], [3.48, 2.257, 14.69], [6.927, 0.134, 20.686], [2.298, 5.947, 17.453], [7.961, 1.803, 17.12], [2.976, 7.368, 22.048], [1.786, 0.238, 20.618], [8.437, 9.781, 16.852], [1.393, 6.845, 20.84], [5.898, 8.789, 20.419], [8.375, 1.356, 19.829], [0.09, 5.039, 20.138], [0.935, 8.814, 20.955], [4.941, 2.342, 16.443], [0.172, 1.487, 16.947], [9.763, 7.824, 9.765], [6.436, 7.265, 18.285], [1.082, 0.675, 13.474], [2.444, 3.135, 16.415], [5.911, 0.878, 13.14], [3.289, 8.594, 14.799], [3.211, 1.489, 11.53], [1.034, 6.944, 18.794], [7.032, 1.659, 14.686], [6.594, 0.308, 16.149], [4.146, 5.512, 13.318], [2.322, 0.503, 15.257], [3.595, 10.022, 15.506], [0.313, 8.252, 18.027], [5.14, 5.846, 18.44]]}, "structure_after_r2SCAN": {"cell_angstrom": [10.5, 10.5, 28.0], "elements": "O O O Si O O Si Si O O O O O O Si O O Si Si O O O Si O O Si Si Si Si O O O Si Si O O O O O O O O O Si O Si O O O O O O Si Si Si O Si O Si O Si O O Si O Si Si O O O O O O O Hf Hf O O O Hf O O O Hf O Hf Hf O O O O Hf O Hf O O Hf O Hf O Hf O O Hf O Hf O O O O O O Hf O O O O Hf Hf Hf O O O O O Hf O Hf O O O Hf Hf Hf O O Hf O Hf O O O O O O O O Mg O Mg O Be O O Mg Be O Be Be Mg", "tags": "0101010001001100011110011111000000101000011100110011001110000000111100112121111221111222211111112111122221221222211122112221111212112112212211211111111111111111", "positions_angstrom": [[1.491, 1.993, 8.863], [0.874, 5.596, 11.802], [9.067, 2.102, 5.358], [5.341, 5.032, 15.04], [9.126, 8.83, 7.515], [2.272, 4.31, 10.154], [10.117, 4.784, 8.239], [3.852, 3.66, 6.526], [1.049, 8.034, 7.582], [4.673, 8.556, 10.235], [8.272, 7.332, 5.515], [5.706, 0.946, 8.084], [7.618, 2.081, 9.87], [0.544, 10.018, 9.159], [5.2, 6.271, 7.141], [8.322, 10.027, 5.32], [3.523, 3.583, 8.087], [0.922, 0.879, 9.959], [9.934, 5.011, 11.337], [8.071, 1.552, 12.416], [9.123, 8.718, 12.079], [2.605, 4.09, 5.614], [10.39, 8.672, 8.518], [1.884, 0.674, 11.317], [8.858, 6.154, 11.634], [8.745, 1.706, 13.969], [6.165, 8.941, 10.681], [8.733, 2.205, 11.054], [1.323, 4.971, 5.989], [8.034, 4.657, 5.711], [4.728, 7.453, 6.135], [4.507, 6.543, 8.588], [7.152, 0.854, 8.836], [3.943, 8.838, 6.431], [2.425, 7.078, 9.99], [4.949, 4.838, 6.437], [10.064, 4.735, 9.776], [9.481, 3.463, 7.535], [6.614, 1.457, 5.639], [8.233, 0.871, 7.617], [0.058, 4.29, 5.249], [6.943, 10.105, 9.842], [7.442, 9.627, 14.191], [3.696, 7.777, 9.217], [1.112, 4.947, 7.617], [1.286, 8.006, 5.969], [10.022, 1.387, 10.598], [3.774, 2.136, 10.228], [4.82, 10.1, 6.004], [6.773, 6.34, 7.402], [9.253, 3.594, 11.759], [7.196, 7.704, 10.547], [9.26, 3.594, 5.918], [5.319, 1.043, 6.494], [2.769, 2.989, 9.348], [5.21, 6.375, 14.081], [2.06, 7.924, 14.952], [9.29, 6.03, 7.6], [9.034, 8.709, 5.891], [0.013, 8.662, 5.241], [8.076, 6.075, 6.518], [2.578, 8.879, 5.581], [1.52, 6.485, 5.492], [8.101, 0.973, 5.994], [4.45, 4.092, 14.006], [2.296, 5.711, 10.949], [8.764, 7.624, 10.961], [3.496, 5.839, 11.977], [3.565, 8.89, 8.01], [4.25, 2.17, 6.098], [1.599, 8.484, 16.453], [5.914, 9.354, 12.23], [7.289, 5.061, 21.789], [3.024, 1.125, 18.433], [4.577, 5.298, 21.889], [5.207, 8.622, 18.158], [6.124, 8.452, 16.119], [0.8, 9.656, 18.423], [1.796, 2.438, 13.959], [4.694, 1.396, 21.928], [8.601, -0.053, 21.931], [9.506, 2.976, 14.636], [6.068, 3.446, 18.325], [8.01, 7.733, 16.692], [9.863, 0.488, 13.979], [7.359, 6.989, 21.103], [1.795, 3.254, 20.32], [5.656, 7.011, 22.322], [0.375, 3.179, 21.908], [6.614, 10.114, 18.3], [8.53, 7.282, 14.865], [0.773, 2.959, 15.622], [5.145, -0.026, 14.688], [9.305, 8.9, 13.999], [0.707, 1.569, 19.764], [3.996, 6.888, 18.078], [9.952, 8.769, 21.724], [3.972, 9.694, 16.909], [4.069, 2.666, 17.751], [9.81, 7.265, 17.493], [9.908, 5.426, 18.196], [8.418, 7.747, 22.496], [8.704, 5.871, 19.958], [9.568, 4.798, 21.483], [6.084, 1.645, 20.496], [2.116, -0.038, 17.05], [3.108, 1.805, 20.847], [5.288, 5.086, 20.074], [2.245, 6.339, 15.268], [2.723, 4.711, 21.326], [3.372, -0.312, 22.088], [8.876, 8.702, 20.014], [6.779, 3.567, 20.341], [6.85, 4.639, 15.286], [3.766, 9.22, 19.734], [0.935, 8.606, 13.985], [10.651, 6.458, 21.969], [4.567, 8.625, 21.558], [9.519, 0.362, 17.902], [5.696, 8.498, 14.141], [5.025, 3.346, 22.403], [5.885, -0.294, 22.049], [8.412, 2.986, 21.387], [4.24, 1.404, 12.7], [8.491, 4.277, 17.564], [7.204, 3.086, 16.517], [2.908, 4.09, 18.65], [9.779, 1.49, 21.266], [0.741, 4.592, 16.863], [0.6, 0.041, 21.876], [4.568, 4.995, 16.484], [3.778, 2.08, 14.492], [7.221, -0.194, 20.423], [2.652, 5.691, 17.151], [8.224, 1.513, 17.014], [3.27, 7.039, 21.784], [2.081, -0.091, 20.355], [8.85, 9.536, 16.549], [1.687, 6.516, 20.577], [6.192, 8.46, 20.155], [8.674, 1.047, 19.597], [0.408, 4.733, 19.878], [1.229, 8.485, 20.692], [5.244, 2.211, 16.164], [0.484, 1.323, 16.771], [9.828, 7.772, 9.746], [6.762, 6.987, 18.09], [1.321, 0.466, 13.353], [2.784, 2.937, 16.248], [6.24, 0.669, 13.106], [3.562, 8.495, 14.541], [3.367, 1.355, 11.416], [1.406, 6.704, 18.535], [7.291, 1.7, 14.703], [6.862, 0.088, 16.065], [4.224, 5.44, 13.147], [2.601, 0.343, 15.079], [3.868, 9.874, 15.312], [0.726, 8.052, 17.781], [5.496, 5.563, 18.183]]}, "run_times": ["melt and quench of 2 cells with the learned potential PET-MAD, 64 runs (160 atoms): 2,148 to 7,943 s each on 4 vCPUs (AMD EPYC, Intel Xeon).", "r²SCAN relaxation, 126 runs (160 atoms): 101 to 791 s each on 16 vCPUs (AMD EPYC, Intel Xeon).", "HSE06 single point, 4 runs (160 atoms): 426 to 880 s each on 16 vCPUs (AMD EPYC, Intel Xeon)."]}